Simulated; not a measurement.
{"step": "2 NH2* → NH3* + NH*", "face": "Ru(10-11)", "about": "Part of a network of reactions for the thermal atomic layer deposition of Ru on itself. The slab was cut from the crystal at rev-vdW-DF2's lattice (a = 2.711, c = 4.276 Å), and is 6.5 Å thick, with its lowest 50% of atoms held. In rev-vdW-DF2 its surface energy is 10% above that of the lowest face that was tried, (0001). In rev-vdW-DF2's tests of this slab with Cl, CO and an adatom, a finer k-mesh than the energies' moved an energy of adsorption by up to 0.02 eV (1.0%), a wider cell (where the site was the same) by 0.008 eV (0.4%), and more held layers by 0.09 eV (4.8%), where the percentages are of those energies' mean size.", "method": "Plane-wave PAW DFT in our DFT code. rev-vdW-DF2 made the structures and vibrations, from starts that learned potentials proposed, and r²SCAN+rVV10, optB88-vdW and RPBE are single points on those structures. optB88-vdW is close kin to rev-vdW-DF2, so their agreement shows little, and RPBE has no dispersion, so it binds large fragments too weakly. A star marks what is adsorbed. Each fragment is alone in its cell on a clean face, where a film that grows is crowded and rough. Energies are electronic, with no zero-point energy unless they say so. The slab is Ru56, with its lowest 28 atoms held, in a cell of 0.93 nm² by 22.5 Å, with a dipole correction. Its k-mesh is 2×2 shifted for structures and 3×3 for energies, which are extrapolated from a Gaussian smearing of 0.2 eV. Each energy had a search for lower electronic states. rev-vdW-DF2's also tested for a magnet, and the other methods have spin only where it found one. Wavenumbers are with the slab held still, so by the reduced mass the stretch of a bond to one of its atoms is too low, by up to about half where that atom is much the lighter. Reactants and products are each at their lowest found, and apart, from runs that aren't among those timed here. Atoms count as bonded within 1.22 times the sum of their covalent radii plus 0.1 Å, and hollows of different stacking aren't told apart.", "search": "The learned potential PET-MAD began 18 scans and 40 guesses with the bonds half made, and refined the lowest, which it also tried at 24 other places. Another learned potential climbed from 32 copies of the lowest tops. DFT tried 4 of the lowest paths, and a lower one may exist. Moves between sites and conformers are taken to be faster than the step. One calculator jumped between all these structures, which is the likely cause of any warning on its trajectory's energy.", "known_errors": ["Against 15 barriers of small molecules on Ru, Rh, Ir and NiAl, derived from measurements (three are those of functionals that match molecular beams, one of them RPBE), the mean absolute error was 0.41 eV (46% of the mean size) in rev-vdW-DF2, 0.50 (55%) in r²SCAN+rVV10, 0.35 (39%) in optB88-vdW and 0.16 (18%) in RPBE. On average rev-vdW-DF2 put the 7 from the gas 0.56 eV (77%) too low, the 5 splittings on the surface 0.29 eV (31%) too low and the 3 recombinations 0.28 eV (22%) too high. In rev-vdW-DF2, 29 differences between them of over 0.2 eV (0.87 on average) were 58% off, and 86% had the right sign. So rev-vdW-DF2 missed our pass mark (0.2 eV and 25%, with differences under 50% off and 85% right in sign). RPBE met it. Trends between faces are barely tested. No measured case had a halogen, a precursor or a large ligand, or was on Mo or a silicide.", "A random 162 steps were searched again on PET-MAD alone, about three times as hard and from another seed. In rev-vdW-DF2 its top was over 0.1 eV lower (about 14% of a typical barrier) in 24, and that much higher in 11. Only 10 of the lower ones were converged saddles that lead to the products, and those were at most 0.5 eV lower.", "As a test of the program alone, VASP made r²SCAN+rVV10 single points on the same structures for 1099 steps of smaller fragments without spin. Its barriers differed from our DFT code's by a mean 0.004 eV (0.6% of their mean size), and by at most 0.03."], "outcome": "The top is a saddle that was converged on DFT's forces, with a negative curvature along its mode. DFT relaxations from its two sides gave the structures before and after it. Those could stop at 0.05 eV/Å, so either may be a shelf and no true minimum.", "top_above_the_reactants_eV": {"rev-vdW-DF2": 1.09, "r²SCAN+rVV10": 1.15, "optB88-vdW": 1.1, "RPBE": 1.03, "range": "0.12 eV, 11% of their mean size (0.06 eV without RPBE)"}, "reaction_energy_eV": {"rev-vdW-DF2": -0.18, "r²SCAN+rVV10": -0.18, "optB88-vdW": -0.12, "RPBE": -0.19, "range": "0.07 eV, 42% of their mean size (0.06 eV without RPBE)", "signs": "agree"}, "rates": {"about": "By transition-state theory, at kT/h over the highest in free energy of the top and the two sides, with no tunnelling, diffusion or count of equivalent paths. Where two fragments meet, a constant is per site, and is to be multiplied by both coverages. The adsorbate's atoms vibrate harmonically on a rigid slab, with imaginary modes and those under 50 cm⁻¹ raised to that, which understates the entropy of what is loosely bound.", "°C": [200, 300, 400], "forward": {"rev-vdW-DF2_zero_point_change_to_the_top_eV": -0.16, "rev-vdW-DF2_prefactor_over_the_top_at_300_°C_per_s": "9.3e+12", "log10_rate_constant_per_s": {"rev-vdW-DF2": [3.0, 4.8, 6.0], "r²SCAN+rVV10": [2.3, 4.2, 5.6], "optB88-vdW": [2.9, 4.7, 6.0], "RPBE": [3.6, 5.3, 6.5], "range": [1.3, 1.1, 0.9], "range_without_RPBE": [0.7, 0.6, 0.4]}}, "backward": {"rev-vdW-DF2_zero_point_change_to_the_top_eV": -0.14, "rev-vdW-DF2_prefactor_over_the_top_at_300_°C_per_s": "5.6e+11", "log10_rate_constant_per_s": {"rev-vdW-DF2": [-0.2, 1.8, 3.3], "r²SCAN+rVV10": [-1.0, 1.2, 2.8], "optB88-vdW": [0.2, 2.2, 3.6], "RPBE": [0.3, 2.3, 3.7], "range": [1.3, 1.1, 0.9], "range_without_RPBE": [1.2, 1.0, 0.8]}}}, "in_rev-vdW-DF2": {"apart": {"NH2*": "N to 2 Ru", "NH3*": "N to 1 Ru", "NH*": "N to 4 Ru"}, "along_the_path": {"before": {"eV_against_the_top_on_the_structures_mesh": -0.95, "parting_N4–H6_Å": 1.02, "forming_N1–H6_Å": 2.58, "bonded": "N to 2 Ru (×2)"}, "top": {"eV_against_the_top_on_the_structures_mesh": 0.0, "parting_N4–H6_Å": 1.28, "forming_N1–H6_Å": 1.31, "bonded": "N to 1 Ru; N to 2 Ru"}, "after": {"eV_against_the_top_on_the_structures_mesh": -1.19, "parting_N4–H6_Å": 3.81, "forming_N1–H6_Å": 1.02, "bonded": "N to 1 Ru; N to 4 Ru"}}, "at_the_top": {"bonds_to_the_slab_Å": {"N1–Ru(s)": [2.08], "N4–Ru(s)": [2.02, 2.04]}, "own_bonds_Å": {"N1–H2": 1.03, "N1–H3": 1.02, "N4–H5": 1.03, "N1–H6": 1.31, "N4–H6": 1.28}, "bader_charge_e": -0.58, "bader_charges_e": {"N1": -1.07, "H2": 0.36, "H3": 0.36, "N4": -1.06, "H5": 0.35, "H6": 0.47}, "work_function_eV": {"clean": 5.2, "with_it": 4.5}, "d_band_centre_of_the_bonded_atoms_when_clean_eV": -1.38, "largest_move_of_a_slab_atom_Å": 0.14, "wavenumbers_cm-1": "1330i 111 173 329 431 442 516 605 687 717 737 815 1410 1440 1526 3336 3340 3429", "structure_Å": "N1 0.00 0.00 2.08; H2 -0.80 -0.06 2.72; H3 0.64 0.72 2.43; N4 0.78 -2.36 1.47; H5 0.90 -3.12 2.15; H6 0.52 -1.19 1.95; Ru(s) -0.66 0.30 0.12; Ru(s) 1.97 -2.46 -0.16; Ru(s) -0.71 -2.53 0.10"}}, "run_times": ["a search for a fragment's poses with the learned potential PET-MAD (59 atoms): 54 s on 16 vCPUs (AMD EPYC).", "a search for a step's saddles with the learned potential PET-MAD (62 atoms): 403 s on 16 vCPUs (AMD EPYC 9755).", "rev-vdW-DF2 search for a saddle and its ends in our DFT code, with the learned potential PET-MAD choosing the steps, 2 runs (62 atoms): 791 to 1,084 s each on 16 vCPUs (AMD EPYC 9755).", "rev-vdW-DF2 relaxation of a slab in our DFT code (56 atoms): 27 s on 16 vCPUs (AMD EPYC).", "rev-vdW-DF2 single point on a slab in our DFT code, with a search for lower electronic states, 3 runs (56 to 62 atoms): 19 to 493 s each on 16 vCPUs (AMD EPYC, AMD EPYC 9755).", "r²SCAN+rVV10 single point on a slab in our DFT code, with a search for lower electronic states, 2 runs (56 to 62 atoms): 134 to 230 s each on 16 vCPUs (AMD EPYC, AMD EPYC 9755).", "optB88-vdW single point on a slab in our DFT code, with a search for lower electronic states, 2 runs (56 to 62 atoms): 45 to 76 s each on 16 vCPUs (AMD EPYC, AMD EPYC 9755).", "RPBE single point on a slab in our DFT code, with a search for lower electronic states, 2 runs (56 to 62 atoms): 56 to 65 s each on 16 vCPUs (AMD EPYC 9755, Intel Xeon).", "searches for saddles and their ends with a learned potential, and not DFT (62 atoms): 18 s on one shared H100.", "rev-vdW-DF2 force constants of an adsorbate by finite differences in our DFT code (62 atoms): 794 s on 16 vCPUs (AMD EPYC 9755)."]}